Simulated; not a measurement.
{"formula": "SbI3", "space_group": "R-3", "property": "relaxed structure and ground state", "method": {"name": "PBEsol", "program": "VASP 6.6.1", "in_general": "The crystal is relaxed with density functional theory in VASP, a plane-wave PAW code, using PBEsol, a GGA functional, with spin. DFT starts from a learned potential's guess (PET-MAD or PET-OMat) where that lies near the starting structure, and from the starting structure too where the guess goes far. A few collinear magnetic orders are tried wherever a moment survives, and the relaxation keeps the starting symmetry unless such an order lowers it. All this is at 0 K, for perfectly ordered crystals, without zero-point energy, spin–orbit coupling, a Hubbard U or long-range dispersion forces. VASP gives the energies, forces and stresses, and our own optimiser moves the atoms and the cell, with the stress corrected for the finite cutoff.", "caveats": ["Spin–orbit coupling, which is left out, may narrow this gap. In our tests on 207 iodides, pooled over methods from PBE and r²SCAN to hybrids and G₀W₀, it took 0.2 eV off the gap in the median, and up to 0.5."]}, "values": {"volume_Å3_per_atom": 41.2, "density_g_per_cm3": 5.06, "formation_energy_eV_per_atom": -0.328, "band_gap_eV": 2.01, "least_direct_gap_eV": 2.01, "magnetic_order": "none"}, "structure": {"cell": {"a": 7.429, "c": 20.685}, "sites": [["Sb", "6c", 0, 0, 0.167], ["I", "18f", 0.0102, 0.3358, 0.9188]], "relaxed_in": "PBEsol", "starting_structure": "a measured one from the Crystallography Open Database", "before_relaxation": {"space_group": "R-3", "cell": {"a": 7.48, "c": 20.9}, "sites": [["Sb", "6c", 0, 0, 0.182], ["I", "18f", 0.002, 0.3415, 0.9195]]}}, "measured": ["Measured at an unlisted temperature: a = 7.480 Å and c = 20.900 Å (Zeitschrift für Kristallographie 123, 67, 1966; COD 8104286). The relaxed volume is 2.4% smaller. In the measured cell, the relaxed fractional coordinates put every atom within 0.32 Å of its measured place."], "notes_on_the_results": {"notes": ["Relaxed SbI₃: space group R-3, 8 atoms in the primitive cell, 41.20 Å³ per atom, 5.06 g/cm³", "Neighbours: Sb has 6 I (3 at 3.00 and 3 at 3.03 Å) [SbI₆ octahedron]. I has 2 Sb at 3.00 and 3.03 Å (91° apart).", "The strongest bonds, judged by their lengths, form layers, and the shortest contact between those is I–I at 4.16 Å.", "DFT ends in this structure both from the starting structure and from a learned potential's guess.", "Formation energy: −0.328 eV per atom, from rhombohedral Sb (space group R-3m) and solid I₂ (space group Cmce).", "Magnetism: no moments survive from a start with parallel spins.", "Band gap (PBEsol): 2.01 eV, direct, at a point near k = (0, 0, 1.25). Spin–orbit coupling, which is left out, may narrow this gap. In our tests on 207 iodides, pooled over methods from PBE and r²SCAN to hybrids and G₀W₀, it took 0.2 eV off the gap in the median, and up to 0.5. Here k is in the reciprocal axes of the conventional cell."]}, "run_times": {"this_calculation": ["VASP, PBEsol single point, 2 runs (8 atoms, 16 k-points, spin-polarised, light settings): 12 to 29 s each on 16 vCPUs (AMD EPYC).", "The learned potential PET-OMat, finite-difference Hessian to precondition DFT's relaxation, 3 runs (8 atoms): 12 to 13 s each on 4 vCPUs (AMD EPYC), summing to 38 s.", "VASP, PBEsol relaxation, 3 runs (8 atoms): from 39 s (16 k-points, 6 steps) to 2.0 min (4×4×4 k-mesh, 4 steps) on 16 vCPUs, summing to 3.9 min.", "VASP, PBEsol single point with band energies, 2 runs (8 atoms, 3×3×3 k-mesh): 24 s (bands at 4 k-points) and 1.9 min (bands at 61 k-points) on 16 vCPUs.", "Together these used 1.9 vCPU-hours."]}}